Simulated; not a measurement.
{"formula": "Ta4Nb5In", "space_group": "P4/mmm", "property": "surface energy and work function", "of": {"face": "(0 0 1)", "terminations": ["In, with Nb at 1.74 Å beneath it as cut", "Nb, with Ta at 1.52 Å beneath it as cut"]}, "method": {"name": "r²SCAN on a slab", "program": "dft", "known_error": "In our r²SCAN tests, work functions were 0.2 eV too low on average and up to 0.7 (37 faces of 16 crystals), and five elements' mean surface energies within 21% of measurement; compounds' are untested."}, "notes": ["The surface stress is rough: in our test on one face of a metal, it went from 0.8 to 1.9 N/m with the mesh and the thickness.", "The cut breaks 35.5 Nb–In (2.94 Å), 8.9 Nb–Nb (3.49 Å) and 8.9 Ta–In (3.27 Å) bonds per nm², for the two new faces together.", "The slab's two sides differ, so its energy and stress are their means, and any pair of numbers is in the order of the terminations.", "The slab is bare and stoichiometric. A learned potential (PET-OMat) chose its cut and starting positions, from which r²SCAN relaxed it, with its middle held. A reconstruction may have been missed, and no other thickness was tried.", "The values leave out spin–orbit coupling."], "structure": {"cell": {"a": 3.356, "c": 16.293}, "sites": [["Ta", "2g", 0, 0, 0.0984], ["Ta", "2g", 0, 0, 0.2995], ["Nb", "1c", 0.5, 0.5, 0], ["Nb", "2h", 0.5, 0.5, 0.2015], ["Nb", "2h", 0.5, 0.5, 0.393], ["In", "1b", 0, 0, 0.5]], "relaxed_in": "r²SCAN", "starting_structure": "a calculated one from the Alexandria database", "slab": {"atoms": 10, "thickness_A": 16.3, "surface_cell": {"a": 3.36, "b": 3.36, "gamma": 90.0}}}, "values": {"mean_surface_energy_J_per_m2": 1.62, "work_function_eV": [3.76, 3.53], "mean_tensile_surface_stress_averaged_over_directions_N_per_m": 3.3, "outer_atoms_move_out_from_slab_middle_A": [{"In": -0.01}, {"Nb": -0.08}]}, "ground_state": {"method": "r²SCAN", "program": "dft", "energy_above_hull_meV_per_atom": 37, "magnetic_order": "none"}, "run_times": {"this_property": ["The learned potential PET-OMat, first guess at the structure, which DFT may not use (10 atoms): 9 s on 4 vCPUs (AMD EPYC).", "The learned potential PET-OMat, screening and relaxations of candidate slabs, 3 runs (at most 112 atoms): from 29 s (1 face) to 3.2 min (15 faces) on 16 vCPUs (AMD EPYC), summing to 4.5 min.", "r²SCAN relaxation in a fixed cell, 3 runs (cell with vacuum): from 18 s (10 atoms, 121 k-points, 4 steps) to 2.9 min (40 atoms, 33 k-points, 9 steps) on 16 vCPUs (Intel Xeon), summing to 5.0 min.", "r²SCAN single point (10 atoms, 289 k-points, cell with vacuum): 46 s on 4 vCPUs (Intel Xeon).", "r²SCAN single point, 5 runs: from 17 s (10 atoms, 1,156 k-points) to 2.3 min (40 atoms, 68 k-points, cell with vacuum) on 16 vCPUs (Intel Xeon), summing to 5.3 min.", "Together these used 4.0 vCPU-hours.", "These runs were for 3 cuts of its faces together."]}}